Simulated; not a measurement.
{"formula": "Sc5Ni2Al4", "space_group": "Pbam", "property": "electric field gradients and quadrupole couplings", "method": {"name": "r²SCAN", "program": "our DFT code", "known_error": "In our tests on 74 crystals, 83 quadrupole couplings of various elements lay typically 10% from the measured ones, and within 25% four times in five, though small ones can be far off."}, "notes": ["The gradients are for atoms at rest. Vzz is the tensor's principal value of largest size. A coupling is the size of eQVzz/h, for the isotope's tabulated quadrupole moment Q (Stone, IAEA, INDC(NDS)-0833, 2021). A site's number counts its element's sites in the structure's order.", "The gradient at Ni is less sure than the known error says. In our repeats of gradients over 0.3 × 10²¹ V/m² that passed our other checks, our DFT code's and VASP's sizes differed by over a quarter at 17 of 48 sites of Ni and 12 of 44 of Ir, against 4% of all others."], "caution": "Some of these results are doubtful; see the notes after them.", "structure": {"cell": {"a": 7.29, "b": 16.55, "c": 3.241}, "sites": [["Sc", "2a", 0, 0, 0], ["Sc", "4g", 0.1209, 0.4182, 0], ["Sc", "4g", 0.2445, 0.2212, 0], ["Ni", "4h", 0.0276, 0.3057, 0.5], ["Al", "4h", 0.0718, 0.8481, 0.5], ["Al", "4h", 0.208, 0.5724, 0.5]], "relaxed_in": "r²SCAN", "starting_structure": "a guess, made by putting other elements into a known structure and scaling its cell"}, "values": {"sites": {"Sc1": {"Vzz_1e21_V_per_m2": -0.96, "asymmetry": 0.93, "isotope": "45Sc", "quadrupole_coupling_size_MHz": 5.11, "highest_NQR_line_MHz": 0.993}, "Sc2": {"Vzz_1e21_V_per_m2": 1.1, "asymmetry": 0.16, "isotope": "45Sc", "quadrupole_coupling_size_MHz": 5.87, "highest_NQR_line_MHz": 1.25}, "Sc3": {"Vzz_1e21_V_per_m2": 3.27, "asymmetry": 0.03, "isotope": "45Sc", "quadrupole_coupling_size_MHz": 17.4, "highest_NQR_line_MHz": 3.73}, "Ni": {"Vzz_1e21_V_per_m2": 5.8, "asymmetry": 0.39, "isotope": "61Ni", "quadrupole_coupling_size_MHz": 22.7, "highest_NQR_line_MHz": 11.6}, "Al1": {"Vzz_1e21_V_per_m2": -1.89, "asymmetry": 0.67, "Vzz_axis": "towards a neighbouring Ni", "isotope": "27Al", "quadrupole_coupling_size_MHz": 6.69, "highest_NQR_line_MHz": 1.87}, "Al2": {"Vzz_1e21_V_per_m2": -1.98, "asymmetry": 0.46, "Vzz_axis": "towards a neighbouring Ni", "isotope": "27Al", "quadrupole_coupling_size_MHz": 7.02, "highest_NQR_line_MHz": 2.03}}}, "ground_state": {"method": "r²SCAN", "program": "our DFT code", "energy_above_hull_meV_per_atom": 0, "magnetic_order": "none"}, "notes_on_the_results": {"notes": ["By Löwdin's projections, Al1's p orbital along the axis of Vzz holds 0.99 electrons, and the two across it 0.83 each on average; Al2's p orbital along the axis of Vzz holds 0.98 electrons, and the two across it 0.83 each on average. These counts move charge from anions to cations, so they compare only between sites with like neighbours, and to about 0.03 electron. In our tests an imbalance of under 0.2 electron followed the gradient poorly.", "At Sc1, Sc2, Sc3 and Ni, a coarser mesh of k-points may change the gradient by up to a quarter, or by 0.04 × 10²¹ V/m² where it is small.", "Where the asymmetry is near 1, Vzz's sign and axis say little."]}, "run_times": {"this_property": ["Our DFT code, r²SCAN single point with electric field gradients, 2 runs (22 atoms): 15 s (504 k-points) and 20 s (220 k-points) on 16 vCPUs.", "Our DFT code, r²SCAN single point (22 atoms, 220 k-points): 16 s on 16 vCPUs (AMD EPYC).", "Together these used 14 vCPU-minutes."]}}